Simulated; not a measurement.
{"formula": "ZnS", "space_group": "P3m1", "property": "vacancy", "of": {"defect": "S vacancy", "site": ["S", "1a", 0, 0, 0.4465], "charge": 0}, "method": {"name": "r²SCAN supercell, relaxed in a fixed cell", "program": "dft", "known_error": "In 25 pure metals the vacancy's energy was 0.3 eV from the measured one on average and up to 1.1 eV off, and five vacancies other than O's in compounds with a gap were 0.2 to 1.1 eV too low; no alloy or metallic compound was checked, and of magnetic compounds only two oxides, whose O vacancies were 0.3 and 0.9 eV too high."}, "notes": ["It is in a supercell of 196 atoms that repeats every 10.1 Å.", "In the compound the chemical potential of S is at most its element's, and wherever it is lower, the vacancy costs less by as much.", "Only the neutral defect was calculated, though in a crystal with a gap a charged one may cost less.", "An element's sites are numbered in the order in which the structure lists them.", "The remaining notes are on the crystal's structure and ground state.", "The gap in r²SCAN is typically 20 to 30% too narrow, by our tests."], "values": {"formation_energy_with_its_atom_put_in_its_element_eV": 4.0, "the_same_with_no_atom_moved_eV": 4.6, "element_as": "orthorhombic S₈ (space group Fddd)", "change_of_net_moment_muB": 0.0}, "structure": {"cell": {"a": 3.81, "c": 43.599}, "sites": [["Zn", "1a", 0, 0, 0], ["Zn", "1a", 0, 0, 0.1429], ["Zn", "1a", 0, 0, 0.2859], ["Zn", "1a", 0, 0, 0.5001], ["Zn", "1a", 0, 0, 0.7143], ["Zn", "1b", "1/3", "2/3", 0.2144], ["Zn", "1b", "1/3", "2/3", 0.4286], ["Zn", "1b", "1/3", "2/3", 0.5716], ["Zn", "1b", "1/3", "2/3", 0.7857], ["Zn", "1b", "1/3", "2/3", 0.9287], ["Zn", "1c", "2/3", "1/3", 0.0715], ["Zn", "1c", "2/3", "1/3", 0.3573], ["Zn", "1c", "2/3", "1/3", 0.643], ["Zn", "1c", "2/3", "1/3", 0.8572], ["S", "1a", 0, 0, 0.0894], ["S", "1a", 0, 0, 0.2324], ["S", "1a", 0, 0, 0.4465], ["S", "1a", 0, 0, 0.6608], ["S", "1a", 0, 0, 0.9465], ["S", "1b", "1/3", "2/3", 0.1608], ["S", "1b", "1/3", "2/3", 0.3751], ["S", "1b", "1/3", "2/3", 0.5181], ["S", "1b", "1/3", "2/3", 0.7322], ["S", "1b", "1/3", "2/3", 0.8751], ["S", "1c", "2/3", "1/3", 0.0179], ["S", "1c", "2/3", "1/3", 0.3037], ["S", "1c", "2/3", "1/3", 0.5894], ["S", "1c", "2/3", "1/3", 0.8036]], "relaxed_in": "r²SCAN", "starting_structure": "a calculated one from the Materials Project"}, "ground_state": {"method": "r²SCAN", "program": "dft", "energy_above_hull_meV_per_atom": 0, "magnetic_order": "none"}, "notes_on_the_results": {"notes": ["Of the sites that DFT relaxed, the cheapest is S3.", "Relaxing moves the nearest atoms: 4 Zn by between 0.52 Å inwards and 0.43 Å outwards. The distances that shorten by 0.4 Å or more, to under 3.6 Å, are 3 Zn–Zn from 3.81 to 2.88 Å.", "The crystal's gap in r²SCAN is 2.72 eV, and the vacancy leaves no level deep in it, and no free electrons or holes. Its filled levels lie in the valence band or near it, so any electrons that it frees lie that low, which doesn't rule out a deep donor.", "A learned potential (PET-OMat) gave DFT its first guesses. It also pushed the atoms around this vacancy to look for other minima, and the lowest that it reached in that way led DFT to the form that counts. Such a search can miss a still lower one. Also relaxed: S14 from a pushed guess, at the same energy (its largest move is Zn's 0.55 Å and its shortest new contact is Zn–Zn at 2.86 Å); S11 from a pushed guess, at the same energy (its largest move is Zn's 0.56 Å and its shortest new contact is Zn–Zn at 2.86 Å); S6 from a pushed guess, at the same energy (its largest move is Zn's 0.55 Å and its shortest new contact is Zn–Zn at 2.86 Å); S4 from a pushed guess, 0.01 eV higher; S13 from a pushed guess, 0.01 eV higher; S12 from a pushed guess, 0.01 eV higher; S7 from a pushed guess, 0.01 eV higher; S9 from a pushed guess, 0.01 eV higher; S5 from a pushed guess, 0.02 eV higher; S8 from a pushed guess, 0.02 eV higher; S10 from a pushed guess, 0.02 eV higher; S2 from a pushed guess, 0.02 eV higher; and 15 more."]}, "run_times": {"this_property": ["Choice of a supercell: 2 s on 16 vCPUs (AMD EPYC).", "The learned potential PET-OMat, relaxations of a supercell with a vacancy (195 atoms, 14 defect positions): 6.9 min on 16 vCPUs (AMD EPYC).", "r²SCAN relaxation in a fixed cell, 43 runs (4 k-points): from 73 s (195 atoms, 4 steps) to 4.3 min (195 atoms, 5 steps) on 16 vCPUs (Intel Xeon), summing to 1.8 h.", "r²SCAN single point, 128 runs: from 20 s (28 atoms, 28 k-points) to 6.0 min (195 atoms, 4 k-points, spin-polarised) on 16 vCPUs (Intel Xeon), summing to 5.5 h.", "Together these used 119 vCPU-hours.", "Its runs, timed or not, include those on the perfect crystal, but not any shared ones behind its element's energy."]}}